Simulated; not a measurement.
{"material": "amorphous SiO₂/largely crystalline HfO₂ with an oxide layer of 50% Ge and 50% Sr", "family": "dipole layers between amorphous silica and largely crystalline hafnia", "design": {"dopant": "Ge", "codopant": "Sr", "share": 50}, "added_cations_1e14_per_cm2": {"Ge": 3.63, "Sr": 3.63}, "method": "Learned potentials made this structure. NEP89 quenched the two films, and PET-MAD relaxed them, and then, with every mass set to 25 u, melted the middle of the stack at 5000 K, held it at 3200 K for 4.5 ps, cooled it to 1400 K in 9 ps and then to 100 K, and relaxed it. r²SCAN at 500 eV (PAW, Γ point, dipole correction) then relaxed it for up to 12 steps, towards 0.12 eV/Å. Atoms tagged 0 stayed where the potentials put them, and those tagged 2 moved as one body. The undoped stacks' and crystalline oxides' values were calculated beforehand in the DFT code, with the same PAW files. A threshold shift is the vacuum step of a blank, which is the same stack with a layer of HfO₂, less this stack's.", "check_against_measurements": "This method missed its check: for six elements, differences between mean shifts were 0.32 V off, where 0.25 was allowed and predicting no change gives 0.44. That supports a large change's direction, and not its size. The other quantities are unchecked. No measured shift was compared for Ge. Measured with Sr alone, in other stacks: the most negative of five caps of unknown dose (Kirsch et al., Applied Physics Letters, 2008), whose shifts were 0.25 to 0.6 V in size (Sivasubramani et al., VLSI Symposium 2007).", "limits": "There is no silicon channel, gate metal or fixed charge, and the layer was put at the interface by hand. The potentials have no explicit long-range electrostatics. PET-MAD's energies favour large dipoles more than r²SCAN's do, so it probably exaggerates differences between layers. The slab's free faces can set its gap. The melt's height is fixed by an assumed volume for each oxide, which the added thickness mostly repeats.", "note": "This is one small glass. Its step scatters from glass to glass by 0.6 to 1.2 V, depending on the layer, so only the mean of many is a prediction. A state's shares are as the DFT code divides it among the atoms, and another division would give other shares.", "zero_of_the_shifts": "The blank only adds HfO₂ to HfO₂, which should shift nothing, yet its vacuum step lies 0.26 ± 0.05 V from that of the stack with no layer, for an unknown cause. So the zero of these shifts is unsure by about that much, and those from the blank were mostly more negative than the measured ones.", "threshold_shift_of_all_cells_V": {"mean": -0.64, "standard_error": 0.074, "cells": 128, "mean_from_the_stack_with_no_layer": -0.375}, "r2SCAN": {"vacuum_step_hafnia_less_silica_eV": -2.107, "slab_gap_eV": 3.48, "highest_filled_state_shares": {"Si": 0.01, "O": 0.95, "Hf": 0.0, "Sr": 0.01, "Ge": 0.03}, "lowest_empty_state_shares": {"Si": 0.0, "O": 0.44, "Hf": 0.49, "Sr": 0.0, "Ge": 0.07}, "threshold_shift_V": 0.175, "largest_force_left_eV_per_angstrom": 0.133, "dopants": {"Ge": {"effective_coordination_number": 4.06, "oxygen_bond_angstrom": 1.773, "share_of_its_oxygens_on_Si": 0.19, "share_of_its_oxygens_on_Hf": 0.62}, "Sr": {"effective_coordination_number": 5.0, "oxygen_bond_angstrom": 2.515, "share_of_its_oxygens_on_Si": 0.53, "share_of_its_oxygens_on_Hf": 0.41}}, "Si_O_Si_bridges": 43, "oxygens_on_one_Si": 10, "O_O_bonds": 0}, "structure_from_the_learned_potentials": {"cell_angstrom": [10.5, 10.5, 29.0], "elements": "Si O O O O Si Si O O O Si O Si O O Si Si O Si Si O O O O O O O Si O O Si O O O O O O O Si O Si Si O O Si O Si O O O O Si O O O O Si O O O Si O O Si O O Si O O Si Si Si O Hf Hf O O O O O O O O Hf O Hf O O O O O Hf O Hf O Hf O O O O O Hf Hf O O Hf Hf O O O O O Hf Hf O O O O Hf Hf O O O O Hf Hf O O O O Hf Hf O O Hf Hf O Hf Hf O O O Hf O O O O O Sr O O O Sr O Ge Sr Ge O Ge Sr O Ge O O", "tags": "00000101101101110010101010110010110000110110010101101101111000011010010022122212111111222121212112212111221211122211112212211211122222211221221111111111111111111111", "positions_angstrom": [[2.89, 8.423, 5.777], [7.888, 6.806, 6.125], [8.286, 2.009, 7.104], [9.665, 8.575, 5.629], [4.387, 8.602, 5.202], [8.968, 1.616, 12.566], [6.776, 9.222, 8.658], [4.175, 3.454, 9.753], [0.382, 5.543, 12.961], [8.072, 8.752, 7.795], [2.601, 0.1, 16.452], [10.074, 3.671, 9.73], [1.938, 3.24, 6.844], [7.254, 10.465, 9.571], [9.934, 8.168, 18.016], [9.378, 5.136, 9.802], [1.843, 8.073, 8.318], [3.144, 2.26, 6.364], [8.061, 7.329, 13.252], [1.388, 6.0, 6.319], [6.085, 1.978, 10.542], [4.971, 0.527, 5.612], [2.756, 9.92, 11.872], [1.742, 9.541, 5.42], [10.366, 6.256, 10.441], [8.966, 5.626, 8.313], [8.102, 4.982, 10.808], [7.635, 4.558, 12.303], [0.643, 9.047, 7.777], [0.4, 2.81, 6.54], [0.118, 2.152, 9.968], [2.182, 4.626, 6.081], [4.198, 7.721, 11.483], [8.43, 3.192, 12.796], [7.006, 9.18, 5.367], [5.868, 2.868, 6.056], [1.496, 6.551, 7.85], [10.315, 5.756, 6.021], [2.704, 8.464, 11.352], [6.242, 8.092, 9.719], [8.16, 8.385, 6.2], [6.658, 0.538, 10.978], [9.836, 1.513, 11.204], [10.125, 0.452, 6.149], [8.85, 5.644, 6.69], [1.697, 2.156, 10.45], [0.329, 9.528, 6.239], [2.211, 8.28, 9.818], [4.987, 1.571, 8.116], [1.36, 3.253, 13.6], [1.588, 7.552, 12.12], [9.874, 1.693, 7.121], [9.417, 7.713, 12.407], [5.636, 9.9, 11.542], [2.157, 7.042, 5.342], [6.686, 7.668, 12.364], [5.686, 8.282, 11.23], [2.274, 4.619, 11.034], [3.444, 10.245, 15.171], [5.635, 9.435, 7.532], [4.702, 1.822, 6.523], [6.578, 3.609, 8.418], [3.113, 8.473, 7.394], [0.179, 6.81, 11.942], [7.664, 0.717, 12.216], [1.97, 3.516, 8.429], [2.575, 3.455, 9.941], [10.328, 1.296, 8.606], [8.047, 4.34, 6.226], [5.478, 2.675, 9.221], [7.188, 3.207, 6.948], [5.518, 9.542, 5.918], [3.4, 2.081, 21.971], [10.399, 0.61, 23.364], [1.556, 7.617, 17.824], [6.895, 2.08, 21.975], [5.144, 4.568, 23.74], [5.15, 7.009, 23.791], [5.202, 8.702, 20.074], [5.151, 9.817, 23.737], [8.59, 0.71, 19.978], [5.245, 4.681, 15.092], [1.579, 5.922, 19.146], [3.358, 9.871, 19.639], [5.076, 0.698, 19.798], [0.021, 4.739, 19.714], [10.396, 4.608, 21.784], [10.394, 7.332, 21.978], [10.404, 9.859, 21.779], [7.119, 6.27, 18.164], [1.652, 9.814, 23.735], [5.284, 7.354, 18.305], [3.397, 4.609, 21.785], [3.446, 4.764, 19.565], [10.397, 2.083, 21.977], [8.648, 2.187, 18.507], [1.64, 0.694, 19.75], [3.398, 7.329, 21.981], [8.645, 4.568, 23.739], [8.411, 2.367, 16.403], [6.902, 7.328, 21.972], [1.506, 2.079, 18.287], [6.908, 4.845, 19.678], [4.104, 5.6, 17.759], [1.652, 1.756, 23.787], [3.4, 0.61, 23.362], [3.862, 5.95, 15.816], [8.643, 7.012, 23.798], [4.16, 2.579, 13.099], [3.281, 3.162, 18.255], [6.846, 3.371, 18.379], [3.404, 9.854, 21.78], [6.898, 5.862, 23.368], [8.646, 3.198, 22.266], [5.076, 3.49, 20.113], [1.506, 8.704, 20.018], [7.043, 8.678, 18.201], [10.196, 0.818, 18.081], [6.896, 0.612, 23.366], [8.647, 8.448, 22.263], [3.41, 8.254, 18.363], [1.645, 4.564, 23.739], [8.651, 9.821, 23.731], [5.175, 6.002, 19.896], [5.075, 2.18, 18.397], [1.647, 8.445, 22.263], [1.504, 9.433, 16.873], [8.71, 3.511, 20.132], [8.938, 6.035, 19.684], [5.145, 1.761, 23.794], [5.146, 3.2, 22.266], [5.15, 8.446, 22.264], [1.641, 7.007, 23.793], [6.898, 9.858, 21.782], [10.393, 5.86, 23.369], [6.848, 10.108, 19.677], [1.649, 3.498, 20.15], [1.648, 3.198, 22.264], [3.394, 5.86, 23.371], [4.967, 7.493, 16.19], [8.645, 1.761, 23.793], [6.899, 4.606, 21.784], [10.364, 10.004, 19.636], [1.947, 6.541, 16.251], [8.004, 8.135, 14.601], [3.467, 0.484, 17.852], [6.037, 4.479, 12.334], [7.152, 0.17, 15.196], [9.43, 9.882, 15.582], [8.105, 5.682, 13.399], [5.326, 2.167, 16.385], [6.961, 0.891, 18.0], [2.34, 1.115, 13.344], [1.708, 1.495, 16.347], [8.41, 7.495, 18.728], [9.938, 3.579, 14.883], [1.907, 4.63, 12.774], [9.778, 1.192, 13.863], [6.892, 1.496, 16.197], [5.539, 9.18, 14.446], [3.338, 5.326, 13.597], [4.788, 4.069, 13.527], [10.422, 3.444, 18.119], [8.617, 8.674, 20.146]]}, "structure_after_r2SCAN": {"cell_angstrom": [10.5, 10.5, 29.0], "elements": "Si O O O O Si Si O O O Si O Si O O Si Si O Si Si O O O O O O O Si O O Si O O O O O O O Si O Si Si O O Si O Si O O O O Si O O O O Si O O O Si O O Si O O Si O O Si Si Si O Hf Hf O O O O O O O O Hf O Hf O O O O O Hf O Hf O Hf O O O O O Hf Hf O O Hf Hf O O O O O Hf Hf O O O O Hf Hf O O O O Hf Hf O O O O Hf Hf O O Hf Hf O Hf Hf O O O Hf O O O O O Sr O O O Sr O Ge Sr Ge O Ge Sr O Ge O O", "tags": "00000101101101110010101010110010110000110110010101101101111000011010010022122212111111222121212112212111221211122211112212211211122222211221221111111111111111111111", "positions_angstrom": [[2.89, 8.423, 5.777], [7.888, 6.806, 6.125], [8.286, 2.009, 7.104], [9.665, 8.575, 5.629], [4.387, 8.602, 5.202], [8.882, 1.614, 12.508], [6.776, 9.222, 8.658], [4.166, 3.487, 9.744], [0.23, 5.578, 12.885], [8.072, 8.752, 7.795], [1.892, 0.226, 16.209], [10.039, 3.685, 9.759], [1.938, 3.24, 6.844], [7.236, 10.484, 9.538], [9.356, 8.21, 17.786], [9.31, 5.144, 9.809], [1.843, 8.073, 8.318], [3.144, 2.26, 6.364], [7.94, 7.297, 13.281], [1.388, 6.0, 6.319], [6.024, 1.963, 10.541], [4.971, 0.527, 5.612], [2.919, 9.717, 12.15], [1.742, 9.541, 5.42], [10.248, 6.319, 10.414], [8.966, 5.626, 8.313], [8.011, 4.962, 10.78], [7.531, 4.534, 12.276], [0.643, 9.047, 7.777], [0.4, 2.81, 6.54], [0.093, 2.172, 9.954], [2.182, 4.626, 6.081], [4.174, 7.614, 11.37], [8.33, 3.162, 12.731], [7.006, 9.18, 5.367], [5.868, 2.868, 6.056], [1.496, 6.551, 7.85], [10.315, 5.756, 6.021], [2.698, 8.39, 11.354], [6.272, 8.056, 9.688], [8.16, 8.385, 6.2], [6.597, 0.512, 10.931], [9.871, 1.505, 11.222], [10.125, 0.452, 6.149], [8.85, 5.644, 6.69], [1.686, 2.147, 10.431], [0.329, 9.528, 6.239], [2.204, 8.412, 9.812], [4.987, 1.571, 8.116], [1.13, 3.296, 13.57], [1.475, 7.578, 12.05], [9.874, 1.693, 7.121], [9.281, 7.747, 12.417], [5.573, 9.853, 11.443], [2.157, 7.042, 5.342], [6.594, 7.637, 12.359], [5.663, 8.22, 11.175], [2.15, 4.634, 10.961], [2.771, 10.413, 14.952], [5.635, 9.435, 7.532], [4.702, 1.822, 6.523], [6.578, 3.609, 8.418], [3.113, 8.473, 7.394], [0.04, 6.864, 11.918], [7.628, 0.67, 12.139], [1.97, 3.516, 8.429], [2.567, 3.465, 9.929], [10.328, 1.296, 8.606], [8.047, 4.34, 6.226], [5.461, 2.689, 9.212], [7.188, 3.207, 6.948], [5.518, 9.542, 5.918], [2.773, 2.115, 21.695], [9.772, 0.644, 23.088], [0.983, 7.644, 17.516], [6.269, 2.114, 21.7], [4.518, 4.602, 23.465], [4.524, 7.043, 23.516], [4.579, 8.748, 19.804], [4.525, 9.851, 23.461], [7.958, 0.733, 19.718], [4.916, 4.668, 15.019], [0.981, 5.941, 18.843], [2.736, 9.91, 19.375], [4.451, 0.739, 19.491], [-0.6, 4.78, 19.43], [9.77, 4.642, 21.508], [9.767, 7.366, 21.703], [9.778, 9.894, 21.504], [6.508, 6.306, 17.916], [1.025, 9.849, 23.459], [4.689, 7.408, 18.047], [2.77, 4.643, 21.51], [2.853, 4.826, 19.291], [9.771, 2.117, 21.702], [8.029, 2.198, 18.24], [1.022, 0.708, 19.586], [2.771, 7.364, 21.705], [8.019, 4.602, 23.464], [7.838, 2.274, 16.138], [6.275, 7.362, 21.697], [0.923, 2.109, 18.148], [6.28, 4.871, 19.399], [3.595, 5.613, 17.518], [1.025, 1.79, 23.512], [2.774, 0.644, 23.086], [3.425, 5.954, 15.562], [8.017, 7.046, 23.523], [3.803, 2.69, 12.867], [2.676, 3.225, 17.994], [6.236, 3.4, 18.089], [2.777, 9.888, 21.505], [6.271, 5.896, 23.092], [8.019, 3.232, 21.99], [4.476, 3.538, 19.831], [0.906, 8.716, 19.751], [6.442, 8.714, 17.941], [9.618, 0.859, 17.89], [6.27, 0.646, 23.091], [8.02, 8.482, 21.988], [2.809, 8.319, 18.072], [1.018, 4.598, 23.464], [8.025, 9.855, 23.456], [4.561, 6.062, 19.667], [4.466, 2.226, 18.095], [1.02, 8.48, 21.988], [0.862, 9.502, 16.62], [8.091, 3.546, 19.854], [8.348, 6.076, 19.4], [4.519, 1.795, 23.518], [4.52, 3.234, 21.99], [4.524, 8.48, 21.989], [1.015, 7.041, 23.518], [6.272, 9.892, 21.507], [9.766, 5.894, 23.093], [6.226, 10.141, 19.405], [1.017, 3.517, 19.878], [1.022, 3.232, 21.988], [2.768, 5.894, 23.095], [4.417, 7.559, 15.936], [8.019, 1.795, 23.517], [6.272, 4.64, 21.509], [9.752, 9.996, 19.38], [1.488, 6.551, 16.0], [7.897, 8.002, 14.675], [2.728, 0.593, 17.632], [5.931, 4.413, 12.323], [6.54, 0.1, 14.895], [8.924, 9.955, 15.465], [7.992, 5.648, 13.365], [4.73, 2.103, 16.096], [6.354, 0.898, 17.732], [1.914, 1.157, 12.989], [1.01, 1.626, 16.149], [7.809, 7.532, 18.441], [9.771, 3.398, 14.997], [1.701, 4.617, 12.679], [9.647, 1.155, 13.818], [6.303, 1.425, 15.906], [4.715, 9.308, 14.084], [3.126, 5.387, 13.429], [4.576, 4.076, 13.419], [9.808, 3.481, 17.841], [7.99, 8.692, 19.882]]}, "run_times": ["melt and quench of 2 cells with the learned potential PET-MAD, 64 runs (164 atoms): 3,518 to 6,139 s each on 4 vCPUs (AMD EPYC).", "r²SCAN relaxation, 128 runs (164 atoms): 112 to 991 s each on 16 vCPUs (AMD EPYC, Intel Xeon).", "HSE06 single point, 4 runs (164 atoms): 433 to 729 s each on 16 vCPUs (AMD EPYC, Intel Xeon)."]}